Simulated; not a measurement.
{"formula": "Mg3Sb2", "space_group": "P-3m1", "property": "self-trapping of a carrier as a small polaron", "of": {"carrier": "electron"}, "method": {"name": "r²SCAN+rVV10 supercell at one k-point, searched from several distortions in PBEsol, with the carrier's self-interaction avoided by taking its energy from an orbital of the distorted, neutral cell and its forces from a run with a twentieth of it", "program": "VASP 6.6.1, with our DFT code for the permittivities", "known_error": "In 34 cases in oxides and halides, of which only three were free holes, it agreed with measurement on whether a carrier traps itself."}, "notes": ["A starting distortion around a single atom was calculated for Mg, and for no other element.", "The values leave out spin–orbit coupling.", "The remaining notes are on the crystal's structure and ground state.", "A real form can lie above another if it is made at high pressure or temperature. DFT can also misrank two forms, as r²SCAN puts rutile above anatase, and hcp Co above bcc.", "Without spin–orbit coupling, a narrow gap in r²SCAN+rVV10 of a compound of Sb, Te, Hg or Tl can be too wide as well as too narrow.", "With spin–orbit coupling a gap in r²SCAN+rVV10 is usually too narrow, so it needn't be nearer the real one than the gap without."], "caution": "The crystal's structure or ground state is in some doubt; see the notes after the results.", "structure": {"cell": {"a": 4.554, "c": 7.216}, "sites": [["Mg", "1a", 0, 0, 0], ["Mg", "2d", "1/3", "2/3", 0.3666], ["Sb", "2d", "1/3", "2/3", 0.7721]], "relaxed_in": "r²SCAN+rVV10", "starting_structure": "a measured one from the Crystallography Open Database"}, "values": {"trapping_energy_eV": 0.0}, "ground_state": {"method": "r²SCAN+rVV10", "program": "our DFT code", "energy_above_hull_meV_per_atom": 7, "magnetic_order": "none"}, "notes_on_the_results": {"notes": ["The supercell has 50 atoms, and its images lie 10.7 Å apart. In that cell, at one mean-value k-point, away from Γ, VASP relaxed three starting distortions with PBEsol, in which none bound the electron, and then the likeliest of them with r²SCAN+rVV10. In r²SCAN+rVV10, at that k-point, the undistorted cell's lowest empty orbital is 62% on Mg and 38% on Sb, counting only what lies within spheres about the atoms, which would miss much of it if it is s-like.", "No self-trapped electron was found. From the likeliest starting structure it spread too far to count as localised in both functionals, even when the forces that it exerts on the atoms were artificially increased. So the trapping energy is given as 0. A large polaron, wider than the cell, isn't ruled out.", "The remaining notes are on the crystal's structure and ground state.", "The crystal lies 7 meV per atom above another structure of this formula, one from the Materials Project in space group Ia-3."]}, "run_times": {"this_property": ["Our DFT code, r²SCAN single point, 2 runs (5 atoms): 3 s (100 k-points) and 4 s (320 k-points) on 4 vCPUs (AMD EPYC).", "Our DFT code, r²SCAN single point with band energies, 3 runs (5 atoms, 240 k-points): from 4 s (bands at 12 k-points) to 7 s (bands at 118 k-points) on 4 vCPUs (AMD EPYC), summing to 17 s.", "Our DFT code, r²SCAN DFPT Γ-point phonons, permittivity and Born charges with their ground state (5 atoms, 144 k-points, 1,152-point k-mesh for the density and further k-points of its own for the field's response): 46 s on 16 vCPUs (AMD EPYC)."]}}